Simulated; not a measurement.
{"formula": "BaSr5S6", "space_group": "C2/m", "property": "Seebeck coefficient against doping and temperature", "of": {"carriers": "holes"}, "method": {"name": "Boltzmann equation at a constant relaxation time, on r²SCAN's bands with spin–orbit coupling and without rVV10", "program": "The DFT code and BoltzTraP2 26.3.1", "known_error": "In our only tests with gaps over 1 eV in r²SCAN, on three oxides and TiCoSb, whose gaps reach 2.2 eV, it fell short of all 14 measured coefficients, typically by a third."}, "notes": ["BoltzTraP2 interpolated the bands from 423 k-points that symmetry leaves distinct, and misses further points near the edges by about 2 meV.", "Each mass is that of one parabolic band with as many holes and the same conductivity or Seebeck coefficient.", "The values without an axis are for grains of all orientations side by side. In so low a symmetry the axes are the conductivity's principal ones, which are found anew at each doping and temperature.", "While one sign of carrier conducts, the coefficient depends on how the relaxation time changes with energy, and not on its length. The second set of values has scattering in proportion to the density of states, which in doped crystals missed measurements by more, nearly always falling short, and sometimes had the wrong sign.", "Doping only moves the Fermi level in the static crystal's bands, which is crude at 10²¹ per cm³. Phonon drag and polarons are left out, and whether the crystal can be so doped or so heated isn't calculated.", "The remaining notes are on the crystal's structure and ground state.", "The gap in r²SCAN+rVV10 is typically 20 to 30% too narrow, by our tests."], "structure": {"cell": {"a": 7.451, "b": 12.905, "c": 7.448, "beta": 109.5}, "sites": [["Ba", "2a", 0, 0, 0], ["Sr", "2d", 0, 0.5, 0.5], ["Sr", "4g", 0, 0.3331, 0], ["Sr", "4h", 0, 0.1661, 0.5], ["S", "4i", 0.2568, 0, 0.7447], ["S", "8j", 0.2441, 0.329, 0.7456]], "relaxed_in": "r²SCAN+rVV10", "starting_structure": "a calculated one from the Alexandria database"}, "values": {"net_doping_per_cm3": [1e+18, 1e+19, 1e+20, 1e+21], "seebeck_coefficient_microvolt_per_K": {"300 K": [553, 357, 178, 77], "600 K": [676, 479, 288, 133], "900 K": [743, 545, 350, 170]}, "seebeck_coefficient_with_scattering_by_density_of_states_microvolt_per_K": {"300 K": [481, 286, 112, 33], "600 K": [586, 389, 200, 60], "900 K": [652, 454, 260, 91]}, "seebeck_coefficient_by_axis_microvolt_per_K": {"best conducting": {"300 K": [553, 357, 178, 77], "600 K": [676, 478, 288, 136], "900 K": [748, 550, 355, 177]}, "second": {"300 K": [553, 357, 178, 77], "600 K": [675, 477, 287, 132], "900 K": [742, 544, 348, 168]}, "third": {"300 K": [554, 357, 179, 78], "600 K": [679, 481, 291, 130], "900 K": [740, 542, 346, 166]}}, "conductivity_over_relaxation_time_1e18_per_ohm_m_s": {"300 K": [0.027, 0.27, 2.6, 23], "600 K": [0.024, 0.24, 2.3, 21], "900 K": [0.021, 0.21, 2.0, 18]}, "conductivity_over_relaxation_time_by_axis_1e18_per_ohm_m_s": {"best conducting": {"300 K": [0.028, 0.27, 2.6, 23], "600 K": [0.024, 0.24, 2.4, 21], "900 K": [0.021, 0.21, 2.1, 19]}, "second": {"300 K": [0.028, 0.27, 2.6, 23], "600 K": [0.024, 0.24, 2.4, 21], "900 K": [0.021, 0.21, 2.0, 18]}, "third": {"300 K": [0.027, 0.27, 2.5, 22], "600 K": [0.024, 0.24, 2.3, 21], "900 K": [0.02, 0.2, 2.0, 18]}}, "fermi_level_below_the_valence_band_top_eV": {"300 K": [-0.1, -0.04, 0.04, 0.18], "600 K": [-0.26, -0.14, -0.02, 0.15], "900 K": [-0.46, -0.28, -0.1, 0.11]}, "conductivity_mass_in_electron_masses": {"300 K": [1.0, 1.0, 1.1, 1.2], "600 K": [1.2, 1.2, 1.2, 1.3], "900 K": [1.4, 1.4, 1.4, 1.5]}, "seebeck_mass_in_electron_masses": {"300 K": [1.6, 1.6, 1.7, 2.7], "600 K": [2.1, 2.1, 2.2, 2.6], "900 K": [2.3, 2.3, 2.3, 2.5]}, "highest_power_factor_over_relaxation_time_1e10_W_per_m_K2_s": {"300 K": 14, "600 K": 37, "900 K": 53}, "doping_at_that_power_factor_per_cm3": {"300 K": 1e+21, "600 K": 1e+21, "900 K": 1e+21}, "seebeck_coefficient_at_that_power_factor_microvolt_per_K": {"300 K": 77, "600 K": 133, "900 K": 170}, "with_a_coefficient_of_at_least_100_microvolt_per_K": {"highest_power_factor_over_relaxation_time_1e10_W_per_m_K2_s": {"300 K": 11}, "doping_at_that_power_factor_per_cm3": {"300 K": 5e+20}, "seebeck_coefficient_at_that_power_factor_microvolt_per_K": {"300 K": 100}}, "gap_of_these_bands_eV": 2.78}, "ground_state": {"method": "r²SCAN+rVV10", "program": "dft", "energy_above_hull_meV_per_atom": 11, "magnetic_order": "none"}, "notes_on_the_results": {"notes": ["The bands have a gap of 2.78 eV, against a gap of 2.82 eV without spin–orbit coupling.", "Within 0.3 eV of their top, the valence bands have maxima at Γ (one valley, shared by 2 bands) and at Γ (one valley, 0.11 eV lower).", "The highest power factor is sought among the dopings of 10¹⁷ to 10²¹ per cm³ that give the coefficient the carriers' own sign, and leave the Fermi level within 0.5 eV of the gap. At 300, 600 and 900 K it is still rising at one of those limits. At 300 K its coefficient is under 100 μV/K in size, so the carriers' own conduction of heat would leave a poor thermoelectric."]}, "run_times": {"this_property": ["r²SCAN single point, 2 runs (12 atoms): 10 s (3×3×3 k-mesh) and 22 s (5×5×5 k-mesh) on 4 vCPUs (AMD EPYC).", "r²SCAN single point with band energies (12 atoms, 3×3×3 k-mesh, bands at 77 k-points): 11 s on 16 vCPUs (AMD EPYC).", "r²SCAN single point with band energies (12 atoms, 3×3×3 k-mesh, bands at 18 k-points): 19 s on 4 vCPUs (AMD EPYC).", "r²SCAN+SOC single point with band energies, 3 runs (12 atoms, 3×3×3 k-mesh): from 28 s (bands at 39 k-points) to 83 s (bands at 194 k-points) on 16 vCPUs (Intel Xeon), summing to 2.9 min.", "BoltzTraP2, band interpolation and Boltzmann transport (12 atoms, 16 bands, 423 irreducible k-points): 5 s on 4 vCPUs (AMD EPYC).", "BoltzTraP2, band interpolation and search for valleys (12 atoms, 16 bands, 423 irreducible k-points): 4 s on 4 vCPUs (AMD EPYC).", "Together these used 53 vCPU-minutes."]}}